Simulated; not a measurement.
{"material": "GaAs/Si₀.₀₃₁₂₅Ge₀.₉₀₆₂₅Sn₀.₀₆₂₅ on Ge(110)", "family": "junctions between semiconductors of different families", "design": {"substrate": "Ge", "face": "110", "first": "GaAs", "second": "Si0.03125Ge0.90625Sn0.0625"}, "junction": "GaAs/Si₀.₀₃₁₂₅Ge₀.₉₀₆₂₅Sn₀.₀₆₂₅ on Ge(110)", "substrate": "Ge", "face": "110", "method": "VASP. Each layer is strained to the substrate's lattice and relaxed in r²SCAN+rVV10. Its band edges are HSE06's, plus the shift that spin–orbit coupling gives the valence edge in r²SCAN. A superlattice of the two, relaxed in r²SCAN, lines them up. An alloy's conduction edge is the centre of its lowest unfolded valley. Its valence edge comes from the centre of its cell's three top levels, split again by the standard three-band formula, with its parents' calculated splitting under this strain and the cell's own strength of spin–orbit coupling.", "check_against_measurements": {"summary": "Against 14 measured junctions between families, the barrier for holes missed by 0.38 eV on average and by up to 0.75. Ten have germanium or its tin alloy as one side, six of them from one laboratory, and all ten steps came out too large in size. Only two join a III–V to a II–VI, and both came out about 0.2 eV too small. The other two, with silicon and copper chloride, came out 0.6 eV too small, and silicon-rich layers were left out of these rules after that was seen. Ten were measured on (001), where the offset depends on the interface's make-up, and all were calculated on (110). Barriers for electrons missed by 0.34 on average, their changes were no better than predicting none, and the gaps weren't scored.", "properties": {"barrier for holes": {"bar": "missed, with values 0.38 eV off on average against a bar of 0.34, though its error in a change is 0.17 where predicting no change has 0.49", "least_change_taken_as_resolved": "0.65 eV"}}, "failed": {"barrier for electrons": "an error in a change of 0.34 eV, against a bar of 0.17 and 0.33 for predicting no change"}}, "limits": "The atoms are at rest and the interfaces abrupt. Each layer is taken as coherent and uniform, whether or not it could be grown so. This method's gaps are mostly too small, by up to about 0.3 eV in cubic III–V compounds, 0.5 in cubic II–VI ones and 0.9 in ZnO, so it can close a narrow gap that is really open. Real interfaces between families mix and dope each other, which is left out. Against the centre of the top levels in cells of 256 atoms, in r²SCAN without spin–orbit coupling, an alloy's valence edge was mostly within 0.04 eV, but up to 0.12 too low in alloys of very unlike anions, whose highest, partly localised level lay up to 0.18 above it. The small cell also mixes the valleys, so the conduction edge can lie 0.3 eV above the cell's lowest level, and is then uncertain by about 0.1.", "definition": "A barrier is the step in energy that a carrier meets in passing from the first layer into the second, as the mean of the superlattice's two interfaces. For electrons it is the second layer's conduction edge less the first's, and for holes the first layer's valence edge less the second's.", "barriers_eV": {"HSE06": {"electrons": -0.084, "holes": -0.696}, "HSE06 with spin–orbit coupling": {"electrons": -0.084, "holes": -0.685}}, "alignment_as_calculated": "of type I, with both carriers in the second layer, though its smaller barrier is near enough to zero for the method's error to change the type", "first_layer": {"material": "GaAs", "cell": "four atoms", "unstrained_a_by_Vegards_law_A": 5.651, "mean_strain_in_plane_percent": -0.02, "strain_along_growth_axis_percent": 0.01, "mean_tensile_stress_in_plane_GPa": -0.1, "mean_bond_lengths_A": {"Ga–As": 2.447}, "band_gap_eV": {"HSE06": 1.414, "HSE06 with spin–orbit coupling": 1.306}, "HSE06_valleys_above_conduction_edge_eV": {"Γ": [0.0], "L": [0.35, 0.35, 0.35, 0.35], "Δ": [0.62, 0.62, 0.62], "X": [0.65, 0.65, 0.65]}, "r2SCAN_splitting_of_top_two_valence_bands_eV": 0.001, "structure_before_relaxing": {"cell_A": [[3.995, 0.0, 0.0], [0.0, 5.65, 0.0], [0.0, 0.0, 3.996]], "symbols": ["Ga", "As", "Ga", "As"], "positions_A": [[0.0, 0.0, 0.999], [0.0, 1.412, 2.997], [1.998, 2.825, 2.997], [1.998, 4.238, 0.999]]}, "structure_after_relaxing": {"cell_A": [[3.995, 0.0, 0.0], [0.0, 5.65, 0.0], [0.0, 0.0, 3.996]], "symbols": ["Ga", "As", "Ga", "As"], "positions_A": [[0.0, 0.0, 0.999], [0.0, 1.412, 2.997], [1.998, 2.825, 2.997], [1.998, 4.238, 0.999]]}}, "second_layer": {"material": "Si0.03125Ge0.90625Sn0.0625", "cell": "one special quasirandom structure of 32 atoms", "unstrained_a_by_Vegards_law_A": 5.699, "mean_strain_in_plane_percent": -0.86, "strain_along_growth_axis_percent": 0.48, "mean_tensile_stress_in_plane_GPa": -1.6, "mean_bond_lengths_A": {"Ge–Ge": 2.445, "Ge–Sn": 2.568, "Si–Ge": 2.41}, "band_gap_eV": {"HSE06": 0.634, "HSE06 with spin–orbit coupling": 0.537}, "HSE06_valleys_above_conduction_edge_eV": {"L": [0.14, 0.15, 0.0, 0.0], "Γ": [0.11], "Δ": [0.32, 0.32, 0.21], "X": [0.46, 0.41, 0.31]}, "splitting_of_top_two_valence_bands_from_its_parents_under_this_strain_eV": 0.068, "small_cells_own_highest_level_above_the_valence_edge_eV": 0.001, "structure_before_relaxing": {"cell_A": [[7.99, 0.0, 0.0], [0.0, 11.3, 0.0], [0.0, 0.0, 8.101]], "symbols": ["Ge", "Si", "Ge", "Ge", "Ge", "Ge", "Ge", "Ge", "Ge", "Ge", "Ge", "Ge", "Ge", "Ge", "Sn", "Ge", "Ge", "Ge", "Ge", "Ge", "Sn", "Ge", "Ge", "Ge", "Ge", "Ge", "Ge", "Ge", "Ge", "Ge", "Ge", "Ge"], "positions_A": [[0.0, 0.0, 1.013], [0.0, 1.412, 3.038], [1.998, 2.825, 3.038], [1.998, 4.238, 1.013], [0.0, 0.0, 5.063], [0.0, 1.412, 7.089], [1.998, 2.825, 7.089], [1.998, 4.238, 5.063], [0.0, 5.65, 1.013], [0.0, 7.062, 3.038], [1.998, 8.475, 3.038], [1.998, 9.888, 1.013], [0.0, 5.65, 5.063], [0.0, 7.062, 7.089], [1.998, 8.475, 7.089], [1.998, 9.888, 5.063], [3.995, 0.0, 1.013], [3.995, 1.412, 3.038], [5.993, 2.825, 3.038], [5.993, 4.238, 1.013], [3.995, 0.0, 5.063], [3.995, 1.412, 7.089], [5.993, 2.825, 7.089], [5.993, 4.238, 5.063], [3.995, 5.65, 1.013], [3.995, 7.062, 3.038], [5.993, 8.475, 3.038], [5.993, 9.888, 1.013], [3.995, 5.65, 5.063], [3.995, 7.062, 7.089], [5.993, 8.475, 7.089], [5.993, 9.888, 5.063]]}, "structure_after_relaxing": {"cell_A": [[7.99, 0.0, 0.0], [0.0, 11.3, 0.0], [0.0, 0.0, 8.098]], "symbols": ["Ge", "Si", "Ge", "Ge", "Ge", "Ge", "Ge", "Ge", "Ge", "Ge", "Ge", "Ge", "Ge", "Ge", "Sn", "Ge", "Ge", "Ge", "Ge", "Ge", "Sn", "Ge", "Ge", "Ge", "Ge", "Ge", "Ge", "Ge", "Ge", "Ge", "Ge", "Ge"], "positions_A": [[-0.016, 0.053, 1.056], [-0.019, 1.431, 3.034], [1.956, 2.831, 3.021], [1.977, 4.249, 1.017], [-0.025, 0.045, 5.015], [-0.002, 1.406, 7.086], [1.98, 2.853, 7.103], [1.995, 4.225, 5.057], [-0.016, 5.632, 1.026], [-0.001, 7.036, 3.018], [1.982, 8.461, 3.014], [1.994, 9.972, 1.103], [-0.015, 5.629, 5.044], [-0.078, 6.957, 7.098], [1.982, 8.473, 7.099], [1.898, 9.889, 4.96], [4.014, 0.034, 1.034], [4.01, 1.506, 2.955], [6.034, 2.832, 3.021], [6.013, 4.226, 1.033], [4.009, 0.026, 5.051], [3.993, 1.483, 7.177], [6.007, 2.851, 7.103], [5.997, 4.204, 5.042], [4.011, 5.626, 1.03], [3.998, 7.058, 3.036], [6.01, 8.456, 3.024], [6.001, 9.888, 1.019], [4.012, 5.625, 5.042], [4.082, 6.983, 7.084], [6.019, 8.452, 7.103], [6.08, 9.806, 5.06]]}}, "superlattice_before_relaxing": {"cell_A": [[7.99, 0.0, 0.0], [0.0, 11.3, 0.0], [0.0, 0.0, 32.181]], "symbols": ["Ga", "As", "Ga", "As", "Ga", "As", "Ga", "As", "Ga", "As", "Ga", "As", "Ga", "As", "Ga", "As", "Ga", "As", "Ga", "As", "Ga", "As", "Ga", "As", "Ga", "As", "Ga", "As", "Ga", "As", "Ga", "As", "Ga", "As", "Ga", "As", "Ga", "As", "Ga", "As", "Ga", "As", "Ga", "As", "Ga", "As", "Ga", "As", "Ga", "As", "Ga", "As", "Ga", "As", "Ga", "As", "Ga", "As", "Ga", "As", "Ga", "As", "Ga", "As", "Ge", "Si", "Ge", "Ge", "Ge", "Ge", "Ge", "Ge", "Ge", "Ge", "Ge", "Ge", "Ge", "Ge", "Sn", "Ge", "Ge", "Ge", "Ge", "Ge", "Sn", "Ge", "Ge", "Ge", "Ge", "Ge", "Ge", "Ge", "Ge", "Ge", "Ge", "Ge", "Ge", "Si", "Ge", "Ge", "Ge", "Ge", "Ge", "Ge", "Ge", "Ge", "Ge", "Ge", "Ge", "Ge", "Sn", "Ge", "Ge", "Ge", "Ge", "Ge", "Sn", "Ge", "Ge", "Ge", "Ge", "Ge", "Ge", "Ge", "Ge", "Ge", "Ge", "Ge"], "positions_A": [[7.99, 0.0, 0.999], [7.99, 1.412, 2.997], [1.998, 2.825, 2.997], [1.998, 4.238, 0.999], [7.99, 0.0, 4.995], [7.99, 1.412, 6.993], [1.998, 2.825, 6.993], [1.998, 4.238, 4.995], [7.99, 0.0, 8.992], [7.99, 1.412, 10.99], [1.998, 2.825, 10.99], [1.998, 4.238, 8.992], [7.99, 0.0, 12.988], [7.99, 1.412, 14.986], [1.998, 2.825, 14.986], [1.998, 4.238, 12.988], [7.99, 5.65, 0.999], [7.99, 7.062, 2.997], [1.998, 8.475, 2.997], [1.998, 9.888, 0.999], [7.99, 5.65, 4.995], [7.99, 7.062, 6.993], [1.998, 8.475, 6.993], [1.998, 9.888, 4.995], [7.99, 5.65, 8.992], [7.99, 7.062, 10.99], [1.998, 8.475, 10.99], [1.998, 9.888, 8.992], [7.99, 5.65, 12.988], [7.99, 7.062, 14.986], [1.998, 8.475, 14.986], [1.998, 9.888, 12.988], [3.995, 0.0, 0.999], [3.995, 1.412, 2.997], [5.993, 2.825, 2.997], [5.993, 4.238, 0.999], [3.995, 0.0, 4.995], [3.995, 1.412, 6.993], [5.993, 2.825, 6.993], [5.993, 4.238, 4.995], [3.995, 0.0, 8.992], [3.995, 1.412, 10.99], [5.993, 2.825, 10.99], [5.993, 4.238, 8.992], [3.995, 0.0, 12.988], [3.995, 1.412, 14.986], [5.993, 2.825, 14.986], [5.993, 4.238, 12.988], [3.995, 5.65, 0.999], [3.995, 7.062, 2.997], [5.993, 8.475, 2.997], [5.993, 9.888, 0.999], [3.995, 5.65, 4.995], [3.995, 7.062, 6.993], [5.993, 8.475, 6.993], [5.993, 9.888, 4.995], [3.995, 5.65, 8.992], [3.995, 7.062, 10.99], [5.993, 8.475, 10.99], [5.993, 9.888, 8.992], [3.995, 5.65, 12.988], [3.995, 7.062, 14.986], [5.993, 8.475, 14.986], [5.993, 9.888, 12.988], [7.974, 0.053, 17.041], [7.972, 1.431, 19.02], [1.956, 2.831, 19.006], [1.977, 4.249, 17.002], [7.965, 0.045, 21.0], [7.989, 1.406, 23.071], [1.98, 2.853, 23.089], [1.995, 4.225, 21.043], [7.975, 5.632, 17.011], [7.989, 7.036, 19.003], [1.982, 8.461, 18.999], [1.994, 9.972, 17.088], [7.976, 5.629, 21.03], [7.912, 6.957, 23.083], [1.982, 8.473, 23.084], [1.898, 9.889, 20.946], [4.014, 0.034, 17.02], [4.01, 1.506, 18.94], [6.034, 2.832, 19.006], [6.013, 4.226, 17.018], [4.009, 0.026, 21.036], [3.993, 1.483, 23.162], [6.007, 2.851, 23.088], [5.997, 4.204, 21.027], [4.011, 5.626, 17.015], [3.998, 7.058, 19.021], [6.01, 8.456, 19.009], [6.001, 9.888, 17.004], [4.012, 5.625, 21.027], [4.082, 6.983, 23.07], [6.019, 8.452, 23.088], [6.08, 9.806, 21.045], [7.974, 0.053, 25.139], [7.972, 1.431, 27.118], [1.956, 2.831, 27.104], [1.977, 4.249, 25.1], [7.965, 0.045, 29.098], [7.989, 1.406, 31.169], [1.98, 2.853, 31.186], [1.995, 4.225, 29.141], [7.975, 5.632, 25.109], [7.989, 7.036, 27.101], [1.982, 8.461, 27.097], [1.994, 9.972, 25.186], [7.976, 5.629, 29.127], [7.912, 6.957, 31.181], [1.982, 8.473, 31.182], [1.898, 9.889, 29.044], [4.014, 0.034, 25.118], [4.01, 1.506, 27.038], [6.034, 2.832, 27.104], [6.013, 4.226, 25.116], [4.009, 0.026, 29.134], [3.993, 1.483, 31.26], [6.007, 2.851, 31.186], [5.997, 4.204, 29.125], [4.011, 5.626, 25.113], [3.998, 7.058, 27.119], [6.01, 8.456, 27.107], [6.001, 9.888, 25.102], [4.012, 5.625, 29.125], [4.082, 6.983, 31.168], [6.019, 8.452, 31.186], [6.08, 9.806, 29.143]]}, "superlattice_after_relaxing": {"cell_A": [[7.99, 0.0, 0.0], [0.0, 11.3, 0.0], [0.0, 0.0, 32.181]], "symbols": ["Ga", "As", "Ga", "As", "Ga", "As", "Ga", "As", "Ga", "As", "Ga", "As", "Ga", "As", "Ga", "As", "Ga", "As", "Ga", "As", "Ga", "As", "Ga", "As", "Ga", "As", "Ga", "As", "Ga", "As", "Ga", "As", "Ga", "As", "Ga", "As", "Ga", "As", "Ga", "As", "Ga", "As", "Ga", "As", "Ga", "As", "Ga", "As", "Ga", "As", "Ga", "As", "Ga", "As", "Ga", "As", "Ga", "As", "Ga", "As", "Ga", "As", "Ga", "As", "Ge", "Si", "Ge", "Ge", "Ge", "Ge", "Ge", "Ge", "Ge", "Ge", "Ge", "Ge", "Ge", "Ge", "Sn", "Ge", "Ge", "Ge", "Ge", "Ge", "Sn", "Ge", "Ge", "Ge", "Ge", "Ge", "Ge", "Ge", "Ge", "Ge", "Ge", "Ge", "Ge", "Si", "Ge", "Ge", "Ge", "Ge", "Ge", "Ge", "Ge", "Ge", "Ge", "Ge", "Ge", "Ge", "Sn", "Ge", "Ge", "Ge", "Ge", "Ge", "Sn", "Ge", "Ge", "Ge", "Ge", "Ge", "Ge", "Ge", "Ge", "Ge", "Ge", "Ge"], "positions_A": [[7.977, 0.002, 0.966], [7.984, 1.336, 3.022], [1.999, 2.738, 3.002], [1.992, 4.203, 1.022], [7.991, -0.079, 5.016], [7.989, 1.34, 7.011], [1.996, 2.755, 6.997], [1.997, 4.168, 4.994], [7.99, -0.069, 9.015], [7.99, 1.343, 11.018], [1.997, 2.756, 10.993], [1.997, 4.166, 8.996], [7.989, -0.083, 13.013], [7.989, 1.373, 15.002], [2.0, 2.801, 15.032], [1.997, 4.16, 12.993], [7.968, 5.591, 1.017], [7.991, 6.996, 3.018], [2.001, 8.402, 3.04], [2.0, 9.924, 1.127], [7.993, 5.587, 5.015], [7.991, 6.989, 7.018], [1.997, 8.399, 7.02], [1.998, 9.81, 5.035], [7.99, 5.576, 9.012], [7.991, 6.99, 11.006], [1.997, 8.401, 10.989], [1.998, 9.82, 9.004], [7.99, 5.57, 12.999], [7.991, 7.044, 14.967], [1.998, 8.469, 15.013], [1.999, 9.812, 12.975], [4.013, 0.009, 1.026], [4.002, 1.334, 3.071], [5.991, 2.733, 3.044], [5.996, 4.162, 1.057], [3.995, -0.082, 5.049], [3.997, 1.346, 7.026], [5.994, 2.758, 7.004], [5.994, 4.181, 5.012], [3.996, -0.07, 9.015], [3.996, 1.347, 11.004], [5.994, 2.756, 10.992], [5.994, 4.166, 9.0], [3.996, -0.084, 12.983], [3.996, 1.368, 14.953], [5.989, 2.803, 15.023], [5.993, 4.162, 12.988], [4.017, 5.605, 0.968], [3.994, 6.985, 3.0], [5.99, 8.397, 2.991], [5.994, 9.84, 0.991], [3.993, 5.585, 5.008], [3.995, 6.989, 7.014], [5.994, 8.4, 7.0], [5.992, 9.81, 4.997], [3.996, 5.576, 9.013], [3.995, 6.99, 11.012], [5.994, 8.401, 10.992], [5.993, 9.816, 8.997], [3.995, 5.572, 13.012], [3.993, 7.03, 14.999], [5.991, 8.468, 15.044], [5.991, 9.807, 12.991], [7.993, 0.046, 17.076], [7.98, 1.507, 19.0], [1.951, 2.917, 19.01], [1.985, 4.27, 16.975], [7.963, 0.126, 20.982], [7.991, 1.481, 23.054], [1.982, 2.925, 23.086], [1.995, 4.297, 21.047], [7.991, 5.681, 16.999], [7.988, 7.103, 18.987], [1.976, 8.534, 18.968], [1.99, 9.92, 16.96], [7.971, 5.692, 21.01], [7.912, 7.032, 23.059], [1.984, 8.552, 23.056], [1.897, 9.971, 20.911], [3.991, 0.03, 17.004], [4.002, 1.589, 18.875], [6.038, 2.919, 18.967], [6.002, 4.284, 16.952], [4.013, 0.107, 20.985], [3.993, 1.551, 23.131], [6.007, 2.921, 23.079], [5.995, 4.26, 21.013], [3.991, 5.675, 17.052], [3.995, 7.143, 19.026], [6.012, 8.533, 19.018], [5.999, 9.925, 17.002], [4.015, 5.691, 21.014], [4.083, 7.058, 23.049], [6.019, 8.529, 23.084], [6.082, 9.882, 21.047], [7.976, 0.126, 25.115], [7.974, 1.506, 27.086], [1.958, 2.902, 27.097], [1.98, 4.323, 25.095], [7.966, 0.133, 29.064], [7.991, 1.43, 31.159], [1.983, 2.876, 31.136], [1.995, 4.309, 29.127], [7.976, 5.709, 25.088], [7.99, 7.112, 27.081], [1.982, 8.54, 27.097], [1.994, 10.042, 25.172], [7.976, 5.713, 29.108], [7.904, 6.955, 31.209], [1.976, 8.475, 31.152], [1.895, 9.971, 29.054], [4.013, 0.106, 25.094], [4.011, 1.572, 27.024], [6.034, 2.904, 27.098], [6.012, 4.302, 25.106], [4.009, 0.11, 29.139], [3.993, 1.515, 31.304], [6.006, 2.871, 31.144], [5.998, 4.287, 29.117], [4.011, 5.704, 25.09], [3.998, 7.135, 27.092], [6.01, 8.533, 27.097], [6.002, 9.963, 25.095], [4.011, 5.707, 29.093], [4.088, 7.004, 31.161], [6.023, 8.464, 31.122], [6.084, 9.892, 29.129]]}, "run_times": ["r²SCAN+rVV10 relaxation of a strained layer in VASP, 2 runs (4 to 32 atoms): 59 to 2,314 s each on 16 vCPUs (AMD EPYC).", "r²SCAN and HSE06 levels of a strained layer in VASP, 2 runs (4 to 32 atoms): 190 to 3,304 s each on 16 vCPUs (AMD EPYC, Intel Xeon).", "r²SCAN levels of a strained layer, without and with spin–orbit coupling, in VASP, 2 runs (4 to 32 atoms): 41 to 758 s each on 16 vCPUs (AMD EPYC, Intel Xeon).", "r²SCAN relaxation of the superlattice in VASP (128 atoms): 2,718 s on 60 vCPUs (AMD EPYC)."]}